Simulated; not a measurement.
{"formula": "SmBr2F", "space_group": "R3m", "property": "relaxed structure and formation energy", "method": {"name": "r²SCAN+rVV10", "program": "our DFT code", "known_error": "On layered crystals in our tests, it missed measured formation enthalpies by 0.08 eV per atom and volumes by 1.9% on average. Its competing phases and elements may have used any of our builds. Put on one zero, their energies agreed within 0.13 meV per atom in nine of ten, but about one magnetic run in fifty ended in another state."}, "notes": ["A learned potential took the relaxation's first steps, and DFT finished it. No distortion of lower symmetry was looked for, except any that an order of spins or orbitals brings, so the crystal may be unstable against one.", "The hull is built from a list of measured and predicted phases of these elements, in the same method. Most of those were relaxed by a learned potential and then loosely by DFT, which in a few left the potential's cell as it was.", "A label such as Br1 counts that element's sites, in the structure's order.", "The formation energy is relative to rhombohedral Sm, solid Br₂ and F₂ molecules.", "Sm is calculated as trivalent, with its 4f electrons held in the core, so their moment and levels are left out. Its PAW file is pslibrary's, regenerated with an added f projector that was set by agreement with VASP.", "Holding 4f in the core leaves false steps in formation energy from one lanthanide to the next. The energy above the hull mostly cancels these steps. A frozen 4f shell overstates the lanthanides' contraction. In our r²SCAN tests against measured cells, insulators' volumes were typically 2% too large with Pr or Nd and 1 to 2% too small with Dy to Tm, against 0.5% too large with Y, La or Lu. Sm's empty 4f level may really lie below the conduction band, and narrow the gap.", "The gap in r²SCAN+rVV10 is usually too narrow, unless a real 4f level lies inside it."], "values": {"formation_energy_eV_per_atom": -2.977, "energy_above_hull_meV_per_atom": 0, "band_gap_eV": 4.12, "gap_is_direct": false, "least_direct_gap_eV": 4.25, "density_g_per_cm3": 5.51, "volume_Å3_per_atom": 24.78, "magnetic_order_without_4f_moments": "none", "dimensions_of_bonding": 2, "is_polar": true, "nearest_neighbours_Å": {"Sm–F": 2.33, "Sm–Br": 3.03}, "neighbours": {"Sm": "3 F at 2.33 Å and 6 Br (3 at 3.03 and 3 at 3.04 Å)", "Br1": "3 Sm at 3.03 Å", "Br2": "3 Sm at 3.04 Å", "F": "3 Sm at 2.33 Å"}, "lowest_mixture_of_other_formulas": [{"formula": "SmBr3", "space_group": "Cmcm", "share_of_atoms": 0.667, "formation_energy_eV_per_atom": -2.167, "structure_is_from": "the Materials Project"}, {"formula": "SmF3", "space_group": "Pnma", "share_of_atoms": 0.333, "formation_energy_eV_per_atom": -4.545, "structure_is_from": "the Materials Project"}], "energy_above_that_mixture_meV_per_atom": -18}, "structure": {"cell": {"a": 4.041, "c": 21.027}, "sites": [["Sm", "3a", 0, 0, 0], ["Br", "3a", 0, 0, 0.241], ["Br", "3a", 0, 0, 0.4257], ["F", "3a", 0, 0, 0.6667]], "relaxed_in": "r²SCAN+rVV10", "before_relaxation": {"source": "a calculated one from the Alexandria database", "space_group": "Cm", "cell": {"a": 7.094, "b": 4.095, "c": 7.959, "beta": 106.56}, "sites": [["Sm", "2a", 0, 0, 0], ["Br", "2a", 0.2516, 0, 0.7441], ["Br", "2a", 0.4152, 0, 0.2559], ["F", "2a", 0.6667, 0, 1]]}}, "notes_on_the_results": {"notes": ["The crystal's relaxation began in space group Cm with 4 atoms in the primitive cell, and ended within 0.03 Å of the higher symmetry of space group R3m.", "Through its 6 Br and 3 F, Sm shares faces with 6 Sm.", "The strongest bonds, judged by their lengths, form layers, and the shortest contact between those is Br–Br at 3.90 Å.", "No other structure of this formula was found to lie lower.", "No moments survive from a start with parallel spins.", "The band gap is indirect, from Γ to the zone-boundary point k = (0, 0, 1.5). The least direct gap lies at Γ. Here k is in the reciprocal axes of the conventional cell."]}, "run_times": {"relaxation_and_ground_state": ["The learned potential PET-OMat, first guess at the structure, which DFT may not use (4 atoms): 7 s on 4 vCPUs (Intel Xeon).", "Our DFT code, r²SCAN+rVV10 single point (4 atoms, 100 k-points, spin-polarised): 12 s on 4 vCPUs (Intel Xeon).", "Our DFT code, r²SCAN+rVV10 relaxation, 2 runs (4 atoms, 100 k-points): 16 s (2 steps) and 29 s (7 steps) on 4 vCPUs (Intel Xeon).", "Our DFT code, r²SCAN+rVV10 relaxation (4 atoms, 405 k-points, 2 steps): 8 s on 16 vCPUs (Intel Xeon).", "Our DFT code, r²SCAN+rVV10 single point with band energies, 3 runs (4 atoms, 100 k-points): from 7 s (bands at 21 k-points) to 22 s (bands at 161 k-points) on 4 vCPUs (Intel Xeon), summing to 41 s.", "Together these used 9.1 vCPU-minutes."]}}